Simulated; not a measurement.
{"formula": "MgRh2B", "space_group": "Pmma", "property": "plasma frequency and Fermi velocity", "method": {"name": "r²SCAN", "program": "The DFT code and BoltzTraP2 26.3.1", "known_error": "In our tests on 28 metals, its plasma frequencies missed the measured ones by 13% in the median and were mostly too high, most of all in the magnets Fe and FeSn, at 1.7 and 2.6 times the measured."}, "notes": ["BoltzTraP2 interpolated the bands from 320 irreducible k-points. The sums over the Fermi surface are at 300 K, without spin–orbit coupling. The plasma frequency is Drude's, unscreened. All electrons are taken to have one mean free path λ, which isn't calculated. Correlations that make electrons heavier are left out."], "structure": {"cell": {"a": 5.221, "b": 2.9, "c": 6.838}, "sites": [["Mg", "2e", 0.25, 0, 0.2985], ["Rh", "2b", 0, 0.5, 0], ["Rh", "2f", 0.25, 0.5, 0.6393], ["B", "2e", 0.25, 0, 0.854]], "relaxed_in": "r²SCAN", "starting_structure": "a calculated one from the Open Quantum Materials Database"}, "values": {"plasma_frequency_eV": 5.18, "rms_fermi_velocity_1e5_m_per_s": 6.66, "resistivity_times_mean_free_path_1e-16_ohm_m2": 12.6, "lowest_plasma_frequency_eV": 4.48, "highest_plasma_frequency_eV": 6.06, "resistivity_times_mean_free_path_along_best_axis_1e-16_ohm_m2": 9.3, "resistivity_times_mean_free_path_along_worst_axis_1e-16_ohm_m2": 16.1}, "ground_state": {"method": "r²SCAN", "program": "dft", "energy_above_hull_meV_per_atom": 37, "magnetic_order": "none"}, "notes_on_the_results": {"notes": ["The plasma frequency is 6.06 eV along b, 4.88 along a and 4.48 along c, with a root mean square of 5.18. On their own k-mesh, these sums have 0.30 states per eV and atom at the Fermi level.", "The resistivity times λ is 9.30 × 10⁻¹⁶ Ω m² along b, 14.5 along a and 16.1 along c, with a harmonic mean of 12.6."]}, "run_times": {"this_property": ["r²SCAN single point with band energies (8 atoms, 440 k-points, bands at 138 k-points): 11 s on 4 vCPUs (AMD EPYC).", "r²SCAN single point with band energies, 2 runs (8 atoms, 440 k-points, bands at 320 k-points): 7 to 8 s each on 16 vCPUs (AMD EPYC).", "BoltzTraP2, band interpolation and Boltzmann transport, 2 runs (8 atoms): 6 s (5 bands, 138 irreducible k-points) and 7 s (6 bands, 320 irreducible k-points) on 4 vCPUs (AMD EPYC).", "Together these used 5.6 vCPU-minutes."]}}